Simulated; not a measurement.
{"compound": "Re(C7H11)(CO)3", "formula": "C10H11O3Re", "g_per_mol": 365.4, "ligands_with_charges_guessed_from_their_bond_lengths": {"C7H11": "C=C(C)[CH-]C(=C)C, bound by 5 C in the start", "CO": "[C-]#[O+], bound by 1 C in the start"}, "crystal": "This packing is hypothetical. The start is the measured structure of Mn(C7H11)(CO)3 (at 172 K, de la Cruz Cruz et al., 2014, doi:10.1021/om401017t; COD 4082505), with its Mn replaced by Re. A real crystal of the compound, if there is one, may pack or join in another way, which would probably make it less volatile. As it's used here, it's in P2_1/m and is made of molecules, with 2 C10H11O3Re in a primitive cell.", "method": "Plane-wave PAW DFT in VASP 6.6.1, at 520 eV, without spin–orbit coupling. rev-vdW-DF2 relaxed the crystal, with its cell and in its starting symmetry unless a mode at Γ proved clearly unstable, and the free molecule. r²SCAN-D4, r²SCAN+rVV10 and, in all but the dearest crystals, PBE0-D4 are single points on those structures. The compound is taken to stay this crystal and to evaporate whole: melting, other crystal forms, the loss of a ligand and decomposition weren't calculated, so a value doesn't show that it can be sublimed. Each molecule is in a cube that keeps it over 9 Å from its images, with a dipole correction. The crystal's k-mesh is 3×3×2 for its energies, in a primitive cell of 5.8×6.7×13.4 Å. PBE0's exact exchange is cut off at 7 Å in both phases. No larger or smaller molecule was tried in the vapour. Every method shares rev-vdW-DF2's harmonic vibrations. The crystal has no thermal expansion or disorder, which overstates the entropy of sublimation and the pressure. The gas is ideal, with one conformer and any mirror image. Above its melting point the real pressure is the liquid's, which is lower. The vibrations come from finite differences, of 0.007 Å in the gas and 0.007 Å in the crystal, in a cell of 200 atoms at one k-point, with Phonopy and no dipole–dipole correction. Imaginary modes count as real, and none as under 8 cm⁻¹. By our own approximation, each group that can turn has a weak further spring, so that its entropy tends to a free rotor's and doesn't grow without limit.", "known_errors": ["In a check against measurements, rev-vdW-DF2 met our marks for enthalpies and temperatures, but missed our mark for changes between like compounds. They're mostly halides, carbonyls, cyclopentadienyls and β-diketonates, with no amide or alkoxide. Some vibrations, single points and gases' shapes were redone after its first scores.", "On 69 measured crystals the enthalpy's mean error was 13% in rev-vdW-DF2, 13% in r²SCAN-D4, 19% in r²SCAN+rVV10 and 11% in PBE0-D4, with biases of +8%, +3%, +17% and +3%. Part of that is the measurements', as two of one compound differ by 13% on average, in the 39 that have several. In rev-vdW-DF2 the change between 92 like pairs was off by 14 kJ/mol (81% of its mean size), with the right sign in 40 of the 53 changes of 10 kJ/mol or more.", "On 29, the kelvins at which a measured pressure is reached were off by 8%, 12%, 8% and 12%, in that order of methods, and the pressures by a mean 1.0, 1.6, 1.0 and 1.7 powers of ten. For the 16 metal-organics, hypothetical packings included, log10 of the calculated pressure over the measured one averaged +1.2, +1.9, +0.1 and +2.4, and 9 M(acac)3's entropies of sublimation were 12 to 20% too high, which r²SCAN+rVV10's high enthalpies offset.", "Hypothetical packings were off by 24% in 25 enthalpies and 15% in 6 temperatures, in rev-vdW-DF2. The worst temperature, ZrBr4's, was off by -44%.", "A second DFT program, our DFT code, repeated 44 early crystals' static energies on the same structures. It differed by a mean 1.5% in r²SCAN+rVV10, but was always lower in rev-vdW-DF2: by 4 to 7% for compounds with carbon, and by up to 18% for halides.", "In small crystals, 680 eV (six tested) or finer grids (five) moved the static energies by 0.6% at most. Another 3 Å on the least vacuum and the mesh's least repeat (eleven) moved them by up to 0.3%, or 2% in SbI3. A larger cell for the vibrations moved six crystals' entropies by up to 1.6%, and their lowest optical modes by up to 7%, but in 39 whose first cell had forces of over 0.04 eV/Å it moved the entropy by up to 6%, and in 17 of those a low mode by 10 to 58%. ", "For a random 30 early molecules of over 35 atoms, a longer search of the gas's shapes, from another seed, gained at most 0.6 kJ/mol (0.3% of the static energy). "], "spin": {"net_unpaired_electrons": "0", "about": "No other spin of the crystal's own molecule was calculated."}, "sublimation": [{"change": "Re(C7H11)(CO)3, crystal → Re(C7H11)(CO)3, gas", "static_energy_kJ_per_mol": {"rev-vdW-DF2": 97.1, "r²SCAN-D4": 90.9, "r²SCAN+rVV10": 104.8, "PBE0-D4": 88.2, "range": "16.6 kJ/mol, 17% of their mean size"}, "enthalpy_at_298_K_kJ_per_mol": {"rev-vdW-DF2": 92.0, "r²SCAN-D4": 85.7, "r²SCAN+rVV10": 99.7, "PBE0-D4": 83.1, "range": "16.6 kJ/mol, 18% of their mean size"}, "entropy_at_298_K_and_1_bar_J_per_mol_K": 207, "zero_point_change_kJ_per_mol": -3.2}], "vapour_pressure_over_the_crystal": {"°C": [25, 75, 125], "log10_Pa": {"r²SCAN-D4": [0.8, 2.9, 4.5], "r²SCAN+rVV10": [-1.6, 0.9, 2.7], "PBE0-D4": [1.3, 3.3, 4.9]}, "K_at_which_it_is_133_Pa_(1_Torr)": {"rev-vdW-DF2": 351, "r²SCAN-D4": 327, "r²SCAN+rVV10": 381, "PBE0-D4": 317, "range": "64 K, 19% of their mean size"}}, "parts_of_the_first_static_energy_kJ_per_mol": {"parting_the_rigid_molecules_in_rev-vdW-DF2": 98.0, "their_relaxing_in_the_gas_in_rev-vdW-DF2": -0.9, "the_D4_term_of_r²SCAN-D4": 52.8, "the_D4_term_of_PBE0-D4": 91.0}, "in_rev-vdW-DF2": {"mean_bonds_Å": {"relaxed_crystal": {"Re–C": 2.179}, "gas": {"Re–C": 2.175}}, "crystal": {"density_g_per_cm3": 2.362, "short_contacts_between_molecules_Å": {"O···H": 2.35, "C···C": 3.47, "C···H": 2.99}, "lowest_optical_modes_at_Γ_cm-1": "18 22 32 35 44 62 67 87 87 89 95 101", "space_group": "P2_1/m", "hall_symbol": "-P 2yb", "cell_Å_and_degrees": [5.803, 13.396, 6.665, 90.0, 97.323, 90.0], "fractional_sites": "Re 0.5925 0.7500 0.5197; O 0.9073 0.9082 0.3514; O 0.2246 0.7500 0.1404; C 0.7858 0.8493 0.4148; C 0.3691 0.7500 0.2799; C 0.7360 0.9361 0.8570; C 0.3643 0.8586 0.6891; C 0.6795 0.7500 0.8681; C 0.5828 0.8460 0.8078; H 0.9220 0.9176 0.8729; H 0.7002 0.9945 0.7410; H 0.6986 0.9679 0.0021; H 0.3249 0.9334 0.6290; H 0.2118 0.8155 0.7140; H 0.8529 0.7500 0.9541"}, "gas": {"Re(C7H11)(CO)3": {"search": "The learned potential OrbMol-v2 relaxed 40 shaken starts, with any groups turned, and no other isomer tried. DFT relaxed the shape that it has in the crystal's start, and the potential's lowest. They ended within 0.3 kJ/mol.", "ligand_atoms_at_bonding_distance": "Re has 8 C", "dipole_D": 5.06, "symmetry_within_0.3_Å": {"symmetry_number": 1}, "lowest_modes_cm-1": "49 77 81 88 92 93 164 174 189 191 230 261", "structure_Å": "Re 0.175 0.028 0.038; O 0.988 -2.895 0.686; O 1.336 -0.370 -2.812; O 2.769 1.261 1.186; C 0.694 -1.789 0.447; C 0.911 -0.215 -1.733; C 1.820 0.759 0.729; C -2.276 -1.666 1.647; C -1.876 1.235 -2.372; C -0.965 0.460 2.040; C -0.731 2.162 -0.317; C -2.120 0.070 -0.160; C -1.796 -0.310 1.188; C -1.589 1.190 -0.890; H -2.399 -2.371 0.813; H -1.581 -2.102 2.378; H -3.251 -1.548 2.148; H -2.040 0.235 -2.797; H -1.054 1.720 -2.916; H -2.784 1.837 -2.540; H -0.643 -0.029 2.963; H -1.042 1.540 2.111; H -0.247 2.846 -1.018; H -0.899 2.581 0.670; H -2.733 -0.633 -0.729"}}}, "run_times": ["r²SCAN single point on a molecule, to choose its spin, in VASP (25 atoms): 81 s on 16 vCPUs (Intel Xeon).", "rev-vdW-DF2 relaxation of a crystal and its cell in VASP (50 atoms): 915 s on 16 vCPUs (AMD EPYC).", "rev-vdW-DF2 force constants of a crystal by finite differences in VASP, 2 runs (200 atoms): 7,434 to 8,514 s each on 16 vCPUs (AMD EPYC).", "phonons and free energies from the force constants, in Phonopy (50 atoms): 4 s on 4 vCPUs (AMD EPYC).", "single points on a crystal, up to r²SCAN+rVV10, in VASP (50 atoms): 371 s on 16 vCPUs (AMD EPYC).", "single points on a crystal, up to PBE0, in VASP (50 atoms): 2,745 s on 16 vCPUs (AMD EPYC).", "rev-vdW-DF2 single point on a molecule in its crystal's shape, in VASP (25 atoms): 83 s on 16 vCPUs (AMD EPYC).", "a search of a molecule's shapes, with the learned potential OrbMol-v2 (25 atoms): 70 s on 8 vCPUs (Intel Xeon).", "rev-vdW-DF2 relaxation of a molecule in VASP, 2 runs (25 atoms): 979 to 1,191 s each on 16 vCPUs (Intel Xeon).", "rev-vdW-DF2 force constants of a molecule by finite differences in VASP, 2 runs (25 atoms): 1,502 to 1,531 s each on 16 vCPUs (AMD EPYC).", "single points on a molecule, up to r²SCAN+rVV10, in VASP (25 atoms): 392 s on 16 vCPUs (AMD EPYC).", "single points on a molecule, up to PBE0, in VASP (25 atoms): 268 s on 16 vCPUs (AMD EPYC)."]}